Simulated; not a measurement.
{"formula": "BaIr4B4", "space_group": "P4_2/n", "property": "electric field gradients and quadrupole couplings", "method": {"name": "r²SCAN", "program": "dft", "known_error": "These runs use's own PAW data, which differ from the ground state's."}, "notes": ["The gradients are for atoms at rest. Vzz is the tensor's principal value of largest size. A coupling is the size of eQVzz/h, for the isotope's tabulated quadrupole moment Q (Stone, IAEA, INDC(NDS)-0833, 2021).", "Spin–orbit coupling is left out, which can move the gradients at and beside Ir. In our tests it moved some heavy elements' by next to nothing, and Bi's in Bi₂Se₃ by over half."], "caution": "Some of these results are doubtful; see the notes after them.", "structure": {"origin_choice": 2, "cell": {"a": 7.853, "c": 3.923}, "sites": [["Ba", "2a", 0.25, 0.25, 0.25], ["Ir", "8g", 0.0961, 0.6401, 0.1511], ["B", "8g", 0.0302, 0.9088, 0.1492]], "relaxed_in": "r²SCAN", "starting_structure": "a calculated one from the Alexandria database"}, "values": {"sites": {"Ba": {"Vzz_1e21_V_per_m2": 15.4, "asymmetry": 0.0, "isotope": "137Ba", "quadrupole_coupling_size_MHz": 87.7, "highest_NQR_line_MHz": 43.9}, "Ir": {"Vzz_1e21_V_per_m2": -11.2, "asymmetry": 0.29, "Vzz_axis": "towards a neighbouring B", "isotope": "191Ir", "quadrupole_coupling_size_MHz": 221, "highest_NQR_line_MHz": 112}, "B": {"Vzz_1e21_V_per_m2": 1.26, "asymmetry": 0.86, "isotope": "11B", "quadrupole_coupling_size_MHz": 1.23, "highest_NQR_line_MHz": 0.689}}}, "ground_state": {"method": "r²SCAN", "program": "dft", "energy_above_hull_meV_per_atom": 39, "magnetic_order": "none"}, "notes_on_the_results": {"notes": ["By Löwdin's projections in the DFT code, Ir's d orbitals hold 7.82 electrons, and dxy + dx²−y² − (dxz + dyz)/2 − dz² is +0.18, with z along the axis of Vzz. These counts move charge from anions to cations, so they compare only between sites with like neighbours, and to about 0.03 electron. A positive imbalance makes Vzz more positive, but uneven p orbitals, which aren't counted, often outweigh it.", "The gradient at Ir is less sure than the known error says.", "At Ba and B, a coarser mesh of k-points may change the gradient by up to a quarter, or by 0.04 × 10²¹ V/m² where it is small.", "Where the asymmetry is near 1, Vzz's sign and axis say little.", "The remaining notes are on the crystal's structure and ground state.", "The crystal lies 39 meV per atom above another structure of this formula, one from our own calculations in space group P-1."]}, "run_times": {"this_property": ["r²SCAN single point with electric field gradients (18 atoms, 784 k-points): 2.4 min on 4 vCPUs (Intel Xeon).", "r²SCAN single point with electric field gradients on a coarser k-mesh as a check (18 atoms, 400 k-points): 1.7 min on 4 vCPUs (Intel Xeon).", "r²SCAN single point (18 atoms, 400 k-points): 9 s on 16 vCPUs (AMD EPYC).", "Together these used 19 vCPU-minutes."]}}